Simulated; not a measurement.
{"material": "amorphous SiO₂/largely crystalline HfO₂ with an oxide layer of 75% W and 25% Ge", "family": "dipole layers between amorphous silica and largely crystalline hafnia", "design": {"dopant": "W", "codopant": "Ge", "share": 25}, "added_cations_1e14_per_cm2": {"Ge": 1.81, "W": 5.44}, "method": "Learned potentials made this structure. NEP89 quenched the two films, and PET-MAD relaxed them, and then, with every mass set to 25 u, melted the middle of the stack at 5000 K, held it at 3200 K for 4.5 ps, cooled it to 1400 K in 9 ps and then to 100 K, and relaxed it. r²SCAN at 500 eV (PAW, Γ point, dipole correction) then relaxed it for up to 12 steps, towards 0.12 eV/Å. Atoms tagged 0 stayed where the potentials put them, and those tagged 2 moved as one body. The undoped stacks' and crystalline oxides' values were calculated beforehand in the DFT code, with the same PAW files. A threshold shift is the vacuum step of a blank, which is the same stack with a layer of HfO₂, less this stack's.", "check_against_measurements": "This method missed its check: for six elements, differences between mean shifts were 0.32 V off, where 0.25 was allowed and predicting no change gives 0.44. That supports a large change's direction, and not its size. The other quantities are unchecked. No measured shift was compared for Ge. No measured shift was compared for W.", "limits": "There is no silicon channel, gate metal or fixed charge, and the layer was put at the interface by hand. The potentials have no explicit long-range electrostatics. PET-MAD's energies favour large dipoles more than r²SCAN's do, so it probably exaggerates differences between layers. The slab's free faces can set its gap. The melt's height is fixed by an assumed volume for each oxide, which the added thickness mostly repeats.", "note": "This is one small glass. Its step scatters from glass to glass by 0.6 to 1.2 V, depending on the layer, so only the mean of many is a prediction. A state's shares are as the DFT code divides it among the atoms, and another division would give other shares.", "zero_of_the_shifts": "The blank only adds HfO₂ to HfO₂, which should shift nothing, yet its vacuum step lies 0.26 ± 0.05 V from that of the stack with no layer, for an unknown cause. So the zero of these shifts is unsure by about that much, and those from the blank were mostly more negative than the measured ones.", "threshold_shift_of_all_cells_V": {"mean": -0.291, "standard_error": 0.09, "cells": 120, "mean_from_the_stack_with_no_layer": -0.028}, "r2SCAN": {"vacuum_step_hafnia_less_silica_eV": -1.761, "slab_gap_eV": 2.788, "highest_filled_state_shares": {"O": 0.96, "Si": 0.0, "Hf": 0.04, "Ge": 0.0, "W": 0.01}, "lowest_empty_state_shares": {"O": 0.36, "Si": 0.0, "Hf": 0.02, "Ge": 0.0, "W": 0.61}, "threshold_shift_V": 0.786, "largest_force_left_eV_per_angstrom": 0.73, "dopants": {"Ge": {"effective_coordination_number": 3.99, "oxygen_bond_angstrom": 1.761, "share_of_its_oxygens_on_Si": 0.25, "share_of_its_oxygens_on_Hf": 0.38}, "W": {"effective_coordination_number": 4.53, "oxygen_bond_angstrom": 1.848, "share_of_its_oxygens_on_Si": 0.0, "share_of_its_oxygens_on_Hf": 0.42}}, "Si_O_Si_bridges": 47, "oxygens_on_one_Si": 2, "O_O_bonds": 0}, "structure_from_the_learned_potentials": {"cell_angstrom": [10.5, 10.5, 31.0], "elements": "O O O O O O Si O Si Si Si O O O O O Si Si Si O O O O O O Si Si Si O O O Si O O O O Si O O O O Si O O O O Si Si O O Si Si O O Si O O O O O Si Si Si Si O O O Si O O O Si O O Hf O O Hf O Hf O O O Hf O Hf O O O O Hf O Hf Hf Hf Hf O O O O O O Hf O O O Hf O Hf O O O O Hf O O Hf Hf O O O Hf O O Hf O Hf O O O Hf Hf O O O Hf Hf O O O O Hf O O Ge O O O O O O O O O O O O O O O W O O W O W O O O W W O Ge W", "tags": "101110011011010001010010011000100001011110010000100011110011111001010101211122122221221112212111211211222111121122221212211221122111221221112221111111111111111111111111111111", "positions_angstrom": [[7.803, 2.512, 10.259], [5.072, 6.774, 6.761], [5.939, 5.691, 9.885], [8.021, 4.358, 12.023], [1.071, 8.054, 12.273], [7.881, 7.636, 6.423], [1.552, 8.604, 6.766], [6.201, 8.282, 11.004], [4.357, 5.381, 9.993], [4.148, 9.952, 6.598], [9.003, 0.264, 13.056], [3.947, 6.355, 11.287], [2.979, 3.093, 6.668], [3.731, 1.722, 12.846], [3.766, 5.393, 8.49], [9.77, 1.144, 8.855], [4.413, 2.364, 6.899], [6.779, 9.751, 11.336], [8.202, 1.289, 9.259], [3.761, 4.065, 10.796], [1.189, 4.68, 8.25], [5.832, 3.13, 6.591], [2.669, 9.952, 12.377], [2.469, 7.542, 7.63], [9.342, 5.638, 5.702], [0.949, 6.522, 11.848], [3.974, 0.342, 12.051], [9.357, 4.074, 6.149], [6.7, 7.83, 8.615], [0.802, 9.751, 7.63], [1.122, 6.504, 10.214], [0.252, 5.694, 9.111], [4.373, 0.968, 6.051], [9.897, 6.681, 8.11], [2.63, 5.498, 6.167], [8.165, 6.689, 10.624], [3.447, 0.871, 9.052], [8.655, 1.771, 12.576], [0.796, 9.935, 10.308], [6.191, 2.675, 12.595], [9.993, 6.006, 12.308], [7.42, 2.819, 6.871], [1.883, 1.278, 8.869], [4.2, 4.284, 13.369], [0.444, 3.66, 6.061], [4.423, 2.023, 8.488], [1.805, 4.212, 6.793], [0.62, 0.262, 8.869], [8.084, 9.686, 12.284], [3.784, 10.035, 8.191], [9.432, 7.019, 6.57], [6.34, 7.835, 7.037], [6.486, 8.213, 14.354], [9.751, 4.766, 9.998], [6.736, 7.103, 10.043], [1.951, 5.456, 12.58], [8.34, 2.939, 5.463], [7.462, 1.465, 7.804], [4.648, 9.846, 15.433], [3.897, 0.621, 10.509], [4.809, 2.767, 13.442], [8.938, 5.417, 11.246], [3.435, 5.021, 12.137], [3.541, 6.37, 7.216], [8.438, 3.956, 7.547], [7.391, 0.029, 9.997], [2.795, 9.296, 5.893], [7.64, 2.803, 11.859], [5.598, 9.187, 6.473], [0.059, 10.417, 12.787], [0.24, 7.899, 6.027], [1.146, 9.614, 11.885], [7.926, 3.149, 23.519], [6.484, 10.144, 19.706], [2.542, 6.713, 21.364], [1.306, 5.053, 21.663], [7.925, 10.15, 23.519], [4.087, 1.395, 24.016], [2.23, 7.328, 17.346], [1.422, 6.644, 25.111], [7.97, 1.397, 25.476], [10.454, 6.646, 23.717], [10.453, 3.146, 23.719], [8.193, 3.079, 21.275], [2.717, 4.895, 25.487], [1.422, 3.144, 25.112], [3.9, 10.074, 19.956], [1.086, 4.633, 18.51], [9.156, 1.316, 21.828], [7.969, 4.897, 25.474], [6.676, 3.144, 25.106], [1.406, 8.412, 21.718], [9.339, 4.896, 24.003], [2.028, 3.138, 21.607], [5.107, 3.108, 21.161], [7.733, 10.174, 21.397], [0.276, 1.395, 25.532], [8.412, 2.023, 19.219], [0.077, 3.156, 20.549], [5.53, 1.394, 25.537], [7.553, 1.779, 16.925], [3.817, 6.856, 19.649], [1.422, 10.144, 25.112], [0.275, 4.896, 25.533], [2.676, 6.648, 23.53], [6.575, 4.58, 21.463], [10.377, 5.186, 20.207], [9.092, 4.965, 21.915], [6.2, 1.171, 18.446], [10.452, 10.144, 23.72], [3.108, 3.18, 19.835], [3.814, 1.659, 21.905], [5.2, 10.145, 23.724], [6.676, 6.644, 25.105], [2.717, 1.398, 25.488], [5.529, 8.394, 25.537], [10.389, 8.472, 20.293], [9.34, 1.395, 24.004], [9.143, 8.562, 21.92], [2.674, 3.149, 23.528], [7.927, 6.649, 23.519], [7.488, 6.427, 21.427], [1.072, 6.807, 19.879], [2.717, 8.397, 25.485], [4.089, 8.394, 24.014], [6.607, 8.313, 21.527], [2.55, 10.121, 21.342], [5.529, 4.895, 25.537], [7.968, 8.396, 25.473], [1.305, 1.254, 21.501], [5.134, 8.562, 20.067], [10.449, 1.151, 19.925], [0.275, 8.394, 25.534], [5.2, 3.145, 23.724], [8.455, 4.351, 19.585], [6.676, 10.144, 25.106], [9.34, 8.395, 24.003], [9.12, 10.105, 19.942], [4.915, 8.343, 17.95], [3.927, 8.3, 21.842], [5.201, 6.644, 23.722], [4.087, 4.894, 24.015], [2.674, 10.151, 23.529], [3.834, 4.684, 21.867], [4.05, 0.95, 15.855], [4.453, 1.265, 17.5], [6.655, 1.748, 21.541], [9.195, 5.498, 17.66], [2.29, 0.709, 15.774], [7.188, 7.262, 16.722], [3.672, 4.895, 17.737], [6.731, 6.877, 19.376], [9.329, 8.255, 18.144], [5.722, 2.815, 19.321], [0.206, 2.029, 14.617], [7.023, 4.202, 17.135], [4.905, 2.235, 14.991], [8.546, 0.099, 14.596], [5.529, 10.375, 12.22], [9.872, 3.101, 16.86], [2.376, 3.544, 18.157], [2.129, 3.182, 16.348], [10.038, 0.446, 16.859], [8.195, 6.921, 18.167], [6.998, 9.834, 16.791], [3.787, 6.797, 17.709], [1.266, 1.95, 18.335], [1.14, 9.995, 19.753], [4.63, 6.979, 15.983], [5.825, 8.457, 15.884], [0.78, 1.746, 16.179], [9.038, 6.775, 20.119], [8.358, 0.343, 16.268], [8.415, 3.522, 17.866]]}, "structure_after_r2SCAN": {"cell_angstrom": [10.5, 10.5, 31.0], "elements": "O O O O O O Si O Si Si Si O O O O O Si Si Si O O O O O O Si Si Si O O O Si O O O O Si O O O O Si O O O O Si Si O O Si Si O O Si O O O O O Si Si Si Si O O O Si O O O Si O O Hf O O Hf O Hf O O O Hf O Hf O O O O Hf O Hf Hf Hf Hf O O O O O O Hf O O O Hf O Hf O O O O Hf O O Hf Hf O O O Hf O O Hf O Hf O O O Hf Hf O O O Hf Hf O O O O Hf O O Ge O O O O O O O O O O O O O O O W O O W O W O O O W W O Ge W", "tags": "101110011011010001010010011000100001011110010000100011110011111001010101211122122221221112212111211211222111121122221212211221122111221221112221111111111111111111111111111111", "positions_angstrom": [[7.837, 2.598, 10.145], [5.072, 6.774, 6.761], [6.01, 5.738, 9.891], [8.018, 4.479, 11.978], [1.149, 8.089, 12.247], [7.881, 7.636, 6.423], [1.552, 8.604, 6.766], [6.398, 8.322, 11.092], [4.426, 5.408, 9.972], [4.148, 9.952, 6.598], [9.127, 0.549, 13.114], [4.025, 6.395, 11.257], [2.979, 3.093, 6.668], [3.894, 1.776, 12.953], [3.766, 5.393, 8.49], [9.77, 1.144, 8.855], [4.413, 2.364, 6.899], [6.849, 9.832, 11.459], [8.202, 1.289, 9.259], [3.846, 4.096, 10.785], [1.189, 4.68, 8.25], [5.832, 3.13, 6.591], [2.674, 10.054, 12.406], [2.469, 7.542, 7.63], [9.342, 5.638, 5.702], [1.039, 6.549, 11.838], [3.99, 0.423, 12.081], [9.357, 4.074, 6.149], [6.7, 7.83, 8.615], [0.802, 9.751, 7.63], [1.149, 6.501, 10.2], [0.252, 5.694, 9.111], [4.373, 0.968, 6.051], [9.897, 6.681, 8.11], [2.63, 5.498, 6.167], [8.285, 6.762, 10.569], [3.447, 0.871, 9.052], [8.91, 1.987, 12.398], [0.796, 9.959, 10.322], [6.304, 2.664, 12.393], [10.084, 6.025, 12.304], [7.42, 2.819, 6.871], [1.883, 1.278, 8.869], [4.395, 4.34, 13.319], [0.444, 3.66, 6.061], [4.423, 2.023, 8.488], [1.805, 4.212, 6.793], [0.62, 0.262, 8.869], [8.048, 9.992, 12.538], [3.784, 10.035, 8.191], [9.432, 7.019, 6.57], [6.34, 7.835, 7.037], [7.781, 8.478, 14.679], [9.78, 4.764, 10.01], [6.818, 7.151, 10.062], [2.062, 5.496, 12.572], [8.34, 2.939, 5.463], [7.462, 1.465, 7.804], [5.72, 10.025, 15.68], [3.866, 0.727, 10.54], [5.045, 2.828, 13.393], [9.008, 5.488, 11.238], [3.547, 5.054, 12.124], [3.541, 6.37, 7.216], [8.438, 3.956, 7.547], [7.468, 0.065, 10.094], [2.795, 9.296, 5.893], [7.752, 2.911, 11.734], [5.598, 9.187, 6.473], [0.113, 10.468, 12.829], [0.24, 7.899, 6.027], [1.174, 9.666, 11.897], [9.601, 3.516, 23.761], [8.162, 10.369, 19.954], [4.151, 7.097, 21.63], [2.943, 5.453, 21.949], [9.6, 10.517, 23.762], [5.762, 1.762, 24.259], [3.62, 7.806, 17.752], [3.097, 7.011, 25.354], [9.644, 1.764, 25.719], [12.129, 7.013, 23.96], [12.128, 3.513, 23.962], [9.905, 3.456, 21.542], [4.392, 5.262, 25.73], [3.097, 3.511, 25.354], [5.71, 10.552, 20.066], [2.295, 4.919, 18.64], [10.822, 1.649, 22.093], [9.644, 5.264, 25.717], [8.352, 3.511, 25.348], [3.083, 8.828, 21.932], [11.014, 5.262, 24.246], [3.657, 3.538, 21.852], [6.817, 3.425, 21.482], [9.382, 10.541, 21.615], [1.951, 1.762, 25.774], [10.147, 2.465, 19.571], [1.68, 3.538, 20.931], [7.205, 1.761, 25.78], [8.665, 2.055, 17.542], [5.404, 7.148, 19.945], [3.098, 10.511, 25.354], [1.95, 5.263, 25.776], [4.351, 7.015, 23.773], [8.249, 4.92, 21.689], [12.006, 5.555, 20.474], [10.744, 5.381, 22.168], [7.014, 1.141, 18.76], [12.127, 10.511, 23.963], [4.348, 3.505, 19.911], [5.472, 1.993, 22.13], [6.875, 10.512, 23.967], [8.351, 7.01, 25.348], [4.392, 1.765, 25.731], [7.204, 8.76, 25.779], [12.063, 8.841, 20.524], [11.014, 1.762, 24.247], [10.815, 8.859, 22.146], [4.349, 3.516, 23.771], [9.602, 7.016, 23.761], [9.187, 6.808, 21.656], [2.718, 7.146, 20.139], [4.392, 8.764, 25.728], [5.764, 8.761, 24.257], [8.26, 8.652, 21.848], [4.273, 10.552, 21.501], [7.204, 5.261, 25.779], [9.644, 8.763, 25.716], [2.989, 1.616, 21.763], [6.836, 8.819, 20.338], [12.072, 1.531, 20.219], [1.95, 8.76, 25.776], [6.875, 3.512, 23.967], [10.068, 4.778, 19.845], [8.351, 10.51, 25.349], [11.015, 8.762, 24.246], [10.797, 10.445, 20.183], [6.335, 8.642, 18.231], [5.582, 8.737, 22.03], [6.876, 7.011, 23.965], [5.762, 5.261, 24.258], [4.349, 10.518, 23.772], [5.465, 4.967, 22.074], [4.954, 1.099, 15.984], [5.439, 1.617, 17.565], [8.354, 2.094, 21.806], [10.439, 5.773, 17.686], [3.21, 0.886, 15.93], [8.495, 7.67, 17.033], [4.85, 5.246, 17.899], [8.291, 7.268, 19.695], [10.835, 8.541, 18.218], [6.998, 2.839, 19.633], [1.5, 2.507, 14.528], [8.193, 4.502, 17.901], [5.503, 2.375, 14.9], [8.869, 0.852, 14.698], [5.505, 10.359, 12.224], [10.966, 3.358, 16.885], [3.581, 3.801, 18.254], [3.204, 3.466, 16.45], [11.019, 0.754, 16.524], [9.662, 7.264, 18.339], [8.034, 10.225, 17.048], [5.128, 7.107, 18.022], [2.47, 2.26, 18.472], [2.843, 10.383, 19.986], [5.896, 7.253, 16.277], [7.035, 8.757, 16.166], [1.794, 2.123, 16.128], [10.677, 7.157, 20.262], [9.265, 0.849, 16.402], [9.736, 3.819, 18.216]]}, "run_times": ["melt and quench of 2 cells with the learned potential PET-MAD, 64 runs (174 atoms): 2,269 to 6,109 s each on 4 vCPUs (AMD EPYC, Intel Xeon).", "r²SCAN relaxation, 127 runs (174 atoms): 127 to 1,361 s each on 16 vCPUs (AMD EPYC, Intel Xeon).", "HSE06 single point, 4 runs (174 atoms): 421 to 807 s each on 16 vCPUs (AMD EPYC, Intel Xeon)."]}